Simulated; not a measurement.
{"formula": "Ti3Pd2In2", "space_group": "R-3m", "property": "orbital make-up of the electronic states", "method": {"name": "r²SCAN, with Löwdin's projections of the states", "program": "our DFT code", "known_error": "In our tests on 61 crystals, our DFT code and VASP agreed within 0.05 eV on a centre and 1 point on a share nine times in ten, but another choice of orbitals often changes a share by 10 to 60% of itself, and typically moves a centre by 0.1 eV, or by 0.3 for an early metal's d and 0.7 for a metal's p."}, "notes": ["Our DFT code projects the states on free atoms' orbitals, made orthogonal by Löwdin's method, and our own script averages over energy, so counts and shares are approximate.", "A shell's centre is the mean energy of the middle 80% of its filled states, over all its element's atoms, and its marks are the means around their 10% and 90% points. Its count includes its share of the bonds, so a formally empty shell has one too.", "Energies are from the Fermi level, and states are counted down to −12 eV, or −17 for Ti 3d, In 5s and In 5p. A shell may have gaps between its marks, so its centre is a mean and needn't be a level. Weight in a distant band can pull a mark far out, and the centre too.", "Densities of states are of both spins, and are converged to about 5%, except beside narrow peaks and in dips. Those at the Fermi level are averaged over about 0.1 eV, so beside a steep edge they take in its tail.", "The rest of the states lies in shells that aren't named, such as most elements' outer s, or in no orbital, as between the atoms. Most metals' empty p shells aren't projected on, so their neighbours' counts and shares take in part of that weight.", "These states are calculated without spin–orbit coupling, which would split In 5p.", "The remaining notes are on the crystal's structure and ground state.", "r²SCAN can give a metal moments that are too large, or that the real one lacks, and can choose the wrong order."], "caution": "The crystal's structure or ground state is in some doubt; see the notes after the results.", "values": {"filled_shells": {"Ti 3d": {"electrons_per_atom": 2.8, "centre_eV": -1.82, "lower_mark_eV": -4.4, "upper_mark_eV": -0.5}, "Pd 4d": {"electrons_per_atom": 9.3, "centre_eV": -3.78, "lower_mark_eV": -4.8, "upper_mark_eV": -2.4}, "In 5s": {"electrons_per_atom": 1.2, "centre_eV": -6.56, "lower_mark_eV": -8.3, "upper_mark_eV": -2.5}, "In 5p": {"electrons_per_atom": 2.6, "centre_eV": -3.07, "lower_mark_eV": -5.7, "upper_mark_eV": -0.9}}, "states_at_the_fermi_level_per_eV_per_atom": 0.41, "mean_states_per_eV_per_atom_in_ranges_from_the_fermi_level": {"−1.5 to 0 eV": 0.64, "−0.3 to 0 eV": 0.33, "0 to 0.3 eV": 0.57, "0 to 1.5 eV": 1.08}, "shares_at_the_fermi_level_percent": {"Ti 3d": 69, "Pd 4d": 12, "In 5p": 10, "In 5s": 1, "the rest": 8}, "states_at_the_fermi_level_per_eV_per_atom_of_its_element": {"Ti 3d": 0.67, "Pd 4d": 0.17, "In 5s": 0.013, "In 5p": 0.15}}, "structure": {"cell": {"a": 4.61, "c": 19.97}, "sites": [["Ti", "3a", 0, 0, 0], ["Ti", "6c", 0, 0, 0.1447], ["Pd", "6c", 0, 0, 0.277], ["In", "6c", 0, 0, 0.4198]], "relaxed_in": "r²SCAN", "starting_structure": "a calculated one from the Alexandria database"}, "ground_state": {"method": "r²SCAN", "program": "our DFT code", "energy_above_hull_meV_per_atom": 16, "magnetic_order": "ferromagnetic", "kind_of_order_is_decided_in_this_method": false}, "notes_on_the_results": {"notes": ["Within 1.5 eV of the Fermi level the density of states, per eV and atom and averaged over about 0.1 eV, is highest (1.39) at +1.30 eV. Within 1.5 eV of the Fermi level it is lowest (0.29) at −0.15 eV.", "The remaining notes are on the crystal's structure and ground state.", "The magnetic order is undecided, since the lowest states are too close to rank with confidence."]}, "run_times": {"this_property": ["Our DFT code, r²SCAN single point with density of states (7 atoms, 9×9×9 k-mesh, 17×17×17 k-mesh for the density of states, spin-polarised): 48 s on 16 vCPUs (AMD EPYC)."]}}